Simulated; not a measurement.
{"film": "amorphous In–Ga–Zn oxide (In:Ga:Zn = 3:1:1)", "defect": "one added H", "method": "Plane-wave PAW DFT in VASP 6.6.1, with the potentials In_d, Ga_d_GW, Zn, O and H, at 450 eV, in a periodic amorphous cell of about 72 metal atoms, made self-consistent at the one k-point (¼, ¼, ¼). Each run begins with a rough one in PBEsol, which in a charged cell gives a BRMIX warning, as it starts from neutral atoms. Every run is a single point at a structure that r²SCAN relaxed in our DFT code, in a cell that a learned potential had quenched. A defect's structure is a minimum from a search about one site. It needn't be the lowest there, nor its charge the stable one. The cell has one defect for about 100 O, and a uniform background cancels any charge. Its O are matched to the perfect film's by the least movement, which also names any vacant site, and a distance from the defect is from the nearest of that site and its H. r²SCAN and LAK are meta-GGAs, and HSE06 is a screened hybrid. A quadrupole coupling, as NMR sees it, is C_Q = eQV_zz/h, where V_zz is the largest principal value in size of the electric field gradient at the nucleus, with the atoms at rest and no spin. η is that tensor's asymmetry, from 0 to 1, and near 1 the sign of C_Q means little. Q is 2.85783 for ²H, −25.58 for ¹⁷O, 772 for ¹¹⁵In, 107 for ⁷¹Ga and 122 for ⁶⁷Zn, in mb (Pyykkö, Mol. Phys. 116, 1328, 2018), the last good to 8%. The cores are frozen, so their polarisation is left out. The atoms described are any H, any hydroxyl's O, the nearest metal to any H on metal and, where electrons are trapped, the nearby metal or pair of metals whose spheres gain most s electrons in r²SCAN. Beside an H, those must also match the metals that hold the electrons in our DFT code. If that leaves no O or no metal, the most changed one is added, which is that within 4 Å whose 1s level the defect moves most, up or down. In, Ga and Zn count as bonded to O within 2.65, 2.35 and 2.5 Å, and to H within 2.45, 2.2 and 2.25, and H to O within 1.3.", "film's_making": "The film is modelled by 8 cubic, periodic and stoichiometric cells of 168 atoms, with no surface and no hydrogen of their own. A learned potential cooled each from a melt, at 10 K/ps from 1,900 to 700 K, at no pressure. r²SCAN relaxed the cells to zero pressure, though a cube keeps a shear stress of about 1 GPa, and aged them: it put a vacancy (neutral, and +2) or a proton at each O, or a hydride beside each metal atom, relaxed, undid that and relaxed again, and kept any form that was over 0.04 eV lower with no O–O or metal–metal bond. A wider search can still find lower ones. A sputtered or ALD film isn't made so, and its structure may differ.", "known_errors": "Against PySCF's r²SCAN with all electrons in 11 small molecules, the gradients at In, Ga and Zn were on average 10 to 12% too small with the usual potentials, and 2 to 4% with semicore ones, which free the next s and p shells. With either they were about 4% too small at O, and 3% too large at H. In four cells of amorphous InGaZnO₄, semicore potentials raised In's by 10%, Ga's by 9% and Zn's by 4%. No value here is corrected for that. In five defects' cells with the usual potentials, a cutoff of 600 eV or four k-points moved an element's in r²SCAN by under 1% on average. No larger cell was tried, and no second code has repeated a film.", "lab_check": "Against seven measured couplings of Zn, Ga and O in crystalline oxides and hydroxides, r²SCAN's median miss was 20%, which misses our bar of 15%, LAK's 20% and HSE06's 18%. r²SCAN's were 20 to 26% too small at three Ga, 43% at the one Zn, and up to 17% too large at three O. With semicore potentials, which we tried afterwards, its median miss was 18%. We found none at In or H, or in a film.", "series": "Quadrupole couplings: added H atoms in amorphous In–Ga–Zn oxide (In:Ga:Zn = 3:1:1)", "cell": {"name": "cell 5, site 126", "atoms_with_no_defect": "In42 Ga14 Zn14 O98", "side_Å": 13.07, "film's_density_g/cm³": 6.27}, "charge": "−1", "hydrogen_is": "a hydroxyl", "atoms_within_4_Å_of_the_defect_or_described_below,_by_their_numbers_in_this_cell,_xyz_in_Å": "H 168: 0.00 0.00 0.00; O 139: -0.52 0.59 -0.59; O 135: 0.78 -0.89 1.38; Ga 51: -0.64 -2.06 1.30; In 23: -0.63 2.53 0.57; Ga 48: -2.58 0.73 -0.57; In 0: 1.93 -0.73 -2.07; O 163: -2.33 -1.37 1.16; O 142: -2.36 1.38 1.29; O 145: 2.97 0.46 -0.47; Ga 45: -0.38 1.94 -2.36; In 33: 1.23 0.55 2.78; O 151: -0.57 -3.04 -0.22; O 105: 0.66 2.38 2.12; O 126: 2.19 -2.34 -0.69; O 160: 1.39 1.25 -2.70; O 165: -2.78 -0.74 -1.78; O 91: 0.55 3.20 -1.01; In 37: 3.06 -1.31 0.92; O 108: -2.04 2.44 -1.37; O 130: 0.37 -2.00 -2.86; In 22: -1.62 -2.54 -1.98; In 8: 2.57 2.45 -1.24; O 106: -1.22 0.71 -3.55; Zn 65: 3.57 -0.58 -4.02", "about_this_form": ["In r²SCAN this form's highest filled level lies over the conduction edge or within 0.3 eV of it, so in a larger cell the band may take its electrons.", "Its H is bonded as at charge +1, and metals nearby trap the two further electrons. Except in Ga-rich films with no In, such forms nearly always lie over their site's form at +1 in HSE06, even with the Fermi level at the conduction edge.", "The film doesn't go back once this defect is undone, so its changes include a lasting rearrangement."], "nuclei": [{"nucleus": "²H of atom 168", "is": "a hydroxyl's H", "neighbours_(and_how_many_O_each_metal_has)": "nearest O at 0.984 and 1.82 Å; its O has Ga at 2.07 Å (5 O), Ga at 2.23 Å (6 O), In at 2.26 Å (6 O)", "C_Q_MHz": {"r²SCAN": 0.235, "LAK": 0.234, "HSE06": 0.236}, "η": {"r²SCAN": 0.02, "LAK": 0.02, "HSE06": 0.02}}, {"nucleus": "¹⁷O of atom 139", "is": "a hydroxyl's O", "neighbours_(and_how_many_O_each_metal_has)": "Ga at 2.07 Å (5 O), Ga at 2.23 Å (6 O), In at 2.26 Å (6 O); H at 0.984 Å", "from_the_defect_Å": 0.98, "in_the_perfect_film": "Ga at 1.86 Å (4 O), Ga at 2.17 Å (6 O), In at 2.24 Å (6 O), In at 2.33 Å (6 O)", "moved_from_there_Å": 0.25, "in_the_perfect_film_in_r²SCAN": {"C_Q_MHz": -3.0, "η": 0.77}, "C_Q_MHz": {"r²SCAN": -6.09, "LAK": -6.27, "HSE06": -6.14}, "η": {"r²SCAN": 0.15, "LAK": 0.14, "HSE06": 0.14}}, {"nucleus": "¹¹⁵In of atom 0", "is": "a metal with a share of the trapped electrons", "neighbours": "O at 2.14, 2.15, 2.16 and 2.25 Å; nearest metal Zn at 2.55 Å", "from_the_defect_Å": 2.93, "in_the_perfect_film": "O at 2.15, 2.15, 2.16, 2.18, 2.24 and 2.27 Å; nearest metal Ga at 3.17 Å", "moved_from_there_Å": 0.72, "s_electrons_gained_in_r²SCAN": 0.13, "in_the_perfect_film_in_r²SCAN": {"C_Q_MHz": 203, "η": 0.38}, "C_Q_MHz": {"r²SCAN": -139, "LAK": -132, "HSE06": -142}, "η": {"r²SCAN": 0.16, "LAK": 0.15, "HSE06": 0.16}}, {"nucleus": "⁶⁷Zn of atom 65", "is": "a metal with a share of the trapped electrons", "neighbours": "O at 1.98 and 1.99 Å; nearest metal In at 2.55 Å", "from_the_defect_Å": 5.41, "in_the_perfect_film": "O at 1.87, 1.89 and 1.90 Å; nearest metal In at 3.10 Å", "moved_from_there_Å": 0.4, "s_electrons_gained_in_r²SCAN": 0.07, "in_the_perfect_film_in_r²SCAN": {"C_Q_MHz": 54.3, "η": 0.13}, "C_Q_MHz": {"r²SCAN": 32.9, "LAK": 34.2, "HSE06": 34.1}, "η": {"r²SCAN": 0.14, "LAK": 0.11, "HSE06": 0.13}}], "other_atoms_within_4_Å": {"columns": "the atom (and its neighbours), its distance from the defect in Å, C_Q in MHz in the perfect film in r²SCAN, the same here in r²SCAN, LAK and HSE06, and η here in r²SCAN", "rows": ["O 135 (In2Ga, was In3Ga) 1.82 3.31 -3.32 -3.04 -3.54 0.88", "Ga 51 (4 O) 2.52 -16.7 -7.3 -7.3 -7.6 0.48", "In 23 (6 O) 2.67 189 154 153 161 0.06", "Ga 48 (5 O, was 4 O) 2.74 26.3 19.2 19.5 19.9 0.23", "O 163 (In2Ga, was In2Ga2) 2.94 2.31 3.45 3.24 3.62 0.87", "O 142 (In3Ga) 3.02 -3.18 2.61 2.41 2.80 0.69", "O 145 (In3Ga) 3.04 2.74 1.85 1.75 2.08 0.62", "Ga 45 (6 O) 3.08 7.2 10.0 10.3 10.2 0.40", "In 33 (4 O) 3.09 255 204 201 213 0.73", "O 151 (In2Ga) 3.10 4.46 3.99 3.76 4.18 0.53", "O 105 (In3) 3.25 4.62 4.05 3.55 4.42 0.15", "O 126 (In3Zn, was In3) 3.28 4.72 4.10 3.86 4.31 0.17", "O 160 (In3Ga) 3.28 1.81 1.57 1.48 1.59 0.48", "O 165 (In2Ga2, was In2Ga) 3.38 5.23 3.14 3.00 3.29 0.92", "O 91 (In3Ga) 3.40 2.00 2.11 2.00 2.24 0.49", "In 37 (6 O) 3.45 -203 226 225 236 0.93", "O 108 (In2Ga2, was In2Ga) 3.46 -4.07 3.78 3.56 3.89 0.75", "O 130 (In3Ga) 3.51 3.59 4.18 3.89 4.34 0.75", "In 22 (6 O) 3.60 -265 -191 -188 -201 0.71", "In 8 (6 O) 3.76 -133 100 98 107 0.83", "O 106 (InGa2) 3.82 4.76 4.56 4.18 4.80 0.84"]}, "run_times": ["r²SCAN ground state, with core levels and field gradients, in VASP, 2 runs (168 to 169 atoms): 516 to 1,169 s each on 16 vCPUs (AMD EPYC).", "LAK ground state, with core levels and field gradients, in VASP (169 atoms): 627 s on 16 vCPUs (Intel Xeon).", "HSE06 ground state, with core levels and field gradients, in VASP (169 atoms): 2,929 s on 16 vCPUs (Intel Xeon)."]}